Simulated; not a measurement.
{"formula": "Rb2HCl", "space_group": "R-3m", "property": "spin–orbit splittings at the band edges", "method": {"name": "r²SCAN with spin–orbit coupling", "program": "dft", "known_error": "In our tests on 11 semiconductors with no atom heavier than tellurium, r²SCAN's split-off energies were typically 5% under the measured ones (in Carrier and Wei, arXiv:cond-mat/0403409), while its gaps are usually too narrow, and its spin splittings have had only one test against measurement (Sakano et al., arXiv:1205.3005)."}, "notes": ["The bands, and so the gap, were made self-consistent with spin–orbit coupling, with no atom moved.", "The crystal has an inversion, which with time reversal keeps every level twofold, so no band's spins are split.", "Coordinates of k are in the reciprocal axes of the conventional cell.", "The remaining notes are on the crystal's structure and ground state.", "The gap in r²SCAN+rVV10 is typically 20 to 30% too narrow, by our tests."], "structure": {"cell": {"a": 4.425, "c": 21.858}, "sites": [["Rb", "6c", 0, 0, 0.2578], ["H", "3a", 0, 0, 0], ["Cl", "3b", 0, 0, 0.5]], "relaxed_in": "r²SCAN+rVV10", "starting_structure": "a calculated one from the Alexandria database"}, "values": {"r²SCAN_gap_without_the_coupling_eV": 3.92, "r²SCAN_gap_with_the_coupling_eV": 3.92, "valence_top_at": "near k = (0.31, 0.36, 0.71)", "conduction_bottom_at": "zone-boundary point k = (0, 0, 1.5)", "valence_spin_splitting_meV": 0, "valence_spin_splitting_coefficient_α_eV_Å": 0, "conduction_spin_splitting_meV": 0, "conduction_spin_splitting_coefficient_α_eV_Å": 0}, "ground_state": {"method": "r²SCAN+rVV10", "program": "dft", "energy_above_hull_meV_per_atom": 12, "magnetic_order": "none"}, "notes_on_the_results": {"notes": ["Without the coupling, neither edge is a threefold level that lies clear of the other bands, so no split-off energy is given."]}, "run_times": {"this_property": ["r²SCAN single point, 2 runs (4 atoms): 5 s (108 k-points) and 7 s (338 k-points) on 4 vCPUs (Intel Xeon).", "r²SCAN single point with band energies, 3 runs (4 atoms, 108 k-points): from 4 s (bands at 7 k-points) to 7 s (bands at 69 k-points) on 4 vCPUs (Intel Xeon), summing to 17 s.", "r²SCAN+SOC single point with band energies (4 atoms, 108 k-points, with a search for the band edges over many further k-points): 4 s on 16 vCPUs (Intel Xeon).", "Together these used 3.0 vCPU-minutes."]}}